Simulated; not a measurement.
{"formula": "YAlO3", "space_group": "Pmc2_1", "property": "refractive index and optical absorption", "method": {"name": "r²SCAN by independent particles, moved to HSE06's gap, without excitons, local fields, phonons or spin–orbit coupling", "program": "dft", "known_error": "In our tests on 54 crystals with direct gaps over 1.2 eV, it missed the refractive index measured below the gap by 3% on average, while Abbe numbers were about a quarter too high, and absorption near the edge was often only half the measured."}, "notes": ["The onsets share the error of HSE06's gap. In our tests on 19 crystals other than halides to which it gave over 6 eV, HSE06 missed the measured gap, mostly an edge of absorption, by 0.65 eV on average, and was usually too narrow.", "The remaining notes are on the crystal's structure and ground state.", "The gap in r²SCAN is typically 20 to 30% too narrow, by our tests."], "caution": "The crystal's structure or ground state is in some doubt; see the notes after the results.", "values": {"refractive_index_at_long_wavelengths": 1.87, "electronic_permittivity": 3.5, "refractive_index_at_589_nm": 1.9, "refractive_index_at_589_nm_by_polarisation": {"along a": 1.91, "along b": 1.88, "along c": 1.89}, "birefringence_at_long_wavelengths": 0.022, "birefringence_at_589_nm": 0.023, "abbe_number": 55, "onset_of_direct_absorption_at_1_per_μm_eV": 6.53, "onset_above_band_gap_eV": 0.46, "onset_of_direct_absorption_at_10_per_μm_eV": 6.9, "direct_absorption_at_589_nm_per_μm": 0, "efficiency_of_an_ideal_solar_cell_0.5_μm_thick_by_direct_absorption_percent": 0.0}, "measured": ["Measured on YAlO3 (orthorhombic distorted perovskite (Pbnm), Pnma): electronic permittivity 3.7 (single crystal, along c, 300 K, spectroscopic ellipsometry).", "Measured on YAlO3 (orthorhombic distorted perovskite (Pbnm), Pnma): electronic permittivity 3.677 (single crystal, along a, 300 K, spectroscopic ellipsometry).", "Measured on YAlO3 (Pnma): refractive index 1.97 (mean index).", "Measured on YAlO3 (perovskite): refractive index 1.94 (emission peak 347 nm).", "Measured on YAlO3 (Pnma): refractive index 1.938 (at 589 nm).", "Measured on YAlO3 (Pnma): refractive index 1.95 (single crystal, at 370 nm, Ce-activated).", "Measured on YAlO3 (Pnma): refractive index 1.95 (298 K, Ce-activated).", "Measured on YAlO3 (Pnma): size of the birefringence 0.017 (single crystal, at 589 nm)."], "structure": {"cell": {"a": 3.47, "b": 5.696, "c": 5.535}, "sites": [["Y", "2a", 0, 0.1615, 0], ["Al", "2b", 0.5, 0.3126, 0.4565], ["O", "2a", 0, 0.2378, 0.4056], ["O", "2b", 0.5, 0.0852, 0.7089], ["O", "2b", 0.5, 0.4131, 0.1129]], "relaxed_in": "r²SCAN", "starting_structure": "a calculated one from the Alexandria database"}, "ground_state": {"method": "r²SCAN", "program": "dft", "energy_above_hull_meV_per_atom": 79, "magnetic_order": "none"}, "notes_on_the_results": {"notes": ["Every transition is moved up by 1.06 eV, which makes the least direct gap 6.10 eV, as in HSE06. That is also its band gap, to within 0.02 eV.", "The transition across r²SCAN's least direct gap, at Γ, is weak: its Kane energy 2|p|²/m is 0.22 eV, as a mean over polarisations (0.00 along a, 0.00 along b and 0.66 along c). The first transition at that point whose mean Kane energy is 1 eV or more lies 0.44 eV higher.", "Direct absorption that is under 1 per μm, but can still matter in a thick piece, begins at the least direct gap of 6.10 eV.", "The polarisations' onsets lie close together: their spread, from where one reaches 1 per μm to where all do, is 0.04 eV.", "Up to 13 eV, the mean ε₂, smoothed by 0.1 eV, has a peak of 6.9 at 10.1 eV.", "The remaining notes are on the crystal's structure and ground state.", "The crystal lies 79 meV per atom above another structure of this formula, one from the Materials Project in space group Pnma."]}, "run_times": {"this_property": ["HSE06 single point with band energies (10 atoms, 54 k-points, bands at 4 k-points): 8 s on 16 vCPUs (AMD EPYC).", "r²SCAN single point with independent-particle optics (10 atoms, 160 k-points, 80-point k-mesh for the optics, 69 bands, k·p interpolation between the k-points): 19 s on 4 vCPUs (AMD EPYC).", "r²SCAN single point with independent-particle optics (10 atoms, 160 k-points, 1 k-point for the optics, 28 empty bands): 12 s on 4 vCPUs (AMD EPYC).", "Together these used 4.2 vCPU-minutes."]}}